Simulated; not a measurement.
{"formula": "Ti2SnC", "space_group": "P6_3/mmc", "property": "surface energy and work function", "of": {"face": "(0 0 0 1)", "terminations": ["Sn, with Ti at 2.32 Å beneath it as cut", "Ti, with C at 1.11 Å beneath it as cut"]}, "method": {"name": "r²SCAN on a slab", "program": "dft", "known_error": "In our r²SCAN tests, work functions were 0.2 eV too low on average and up to 0.7 (37 faces of 16 crystals), and five elements' mean surface energies within 21% of measurement; compounds' are untested."}, "notes": ["The surface stress is rough: in our test on one face of a metal, it went from 0.8 to 1.9 N/m with the mesh and the thickness.", "The cut breaks 34.6 Ti–Sn (2.96 Å) bonds per nm², for the two new faces together.", "The slab's two sides differ, so its energy and stress are their means, and any pair of numbers is in the order of the terminations.", "The slab is bare and stoichiometric. A learned potential (PET-OMat) chose its cut and starting positions, from which r²SCAN relaxed it, with its middle held. A reconstruction may have been missed, and no other thickness was tried.", "The values leave out spin–orbit coupling."], "structure": {"cell": {"a": 3.163, "c": 13.737}, "sites": [["Ti", "4f", "1/3", "2/3", 0.5809], ["Sn", "2c", "1/3", "2/3", 0.25], ["C", "2a", 0, 0, 0]], "relaxed_in": "r²SCAN", "starting_structure": "a calculated one from the Materials Project", "slab": {"atoms": 8, "thickness_A": 13.7, "surface_cell": {"a": 3.16, "b": 3.16, "gamma": 120.0}}}, "values": {"mean_surface_energy_J_per_m2": 1.99, "work_function_eV": [5.04, 4.59], "mean_tensile_surface_stress_averaged_over_directions_N_per_m": 2.1, "outer_atoms_move_out_from_slab_middle_A": [{"Sn": 0.18}, {"Ti": -0.02}]}, "ground_state": {"method": "r²SCAN", "program": "dft", "energy_above_hull_meV_per_atom": 0, "magnetic_order": "none"}, "run_times": {"this_property": ["The learned potential PET-OMat, first guess at the structure, which DFT may not use (8 atoms): 9 s on 4 vCPUs (AMD EPYC).", "The learned potential PET-OMat, screening and relaxations of candidate slabs, 3 runs (at most 112 atoms): from 46 s (1 face) to 2.9 min (13 faces) on 16 vCPUs (AMD EPYC), summing to 4.5 min.", "r²SCAN relaxation in a fixed cell, 2 runs (cell with vacuum): 31 s (8 atoms, 144 k-points, 4 steps) and 3.0 min (32 atoms, 36 k-points, 6 steps) on 4 vCPUs (Intel Xeon).", "r²SCAN relaxation in a fixed cell (32 atoms, 36 k-points, cell with vacuum, 6 steps): 2.5 min on 16 vCPUs (AMD EPYC).", "r²SCAN single point, 5 runs: from 20 s (8 atoms, 1,620 k-points) to 2.8 min (32 atoms, 72 k-points, cell with vacuum) on 4 vCPUs (Intel Xeon), summing to 7.9 min.", "r²SCAN single point (32 atoms, 72 k-points, cell with vacuum): 69 s on 16 vCPUs (AMD EPYC).", "Together these used 3.0 vCPU-hours.", "These runs were for 3 cuts of its faces together."]}}